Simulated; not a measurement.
{"formula": "NdOF", "space_group": "R-3m", "property": "dielectric response", "method": {"name": "r²SCAN perturbation theory, at 0 K", "program": "our DFT code", "known_error": "In our tests against measurements, in r²SCAN, electronic permittivities of main-group and closed-shell compounds were typically 4% too high (65 crystals), and static ones under 20 were 4% off (85, mostly measured at room temperature); in oxides with 4f in the core, three electronic ones were within 7% and four static ones under 30 were 1 to 22% off."}, "notes": ["The indices and the reflectance, at normal incidence, hold well below the gap and above the vibrations, and the polarisability is by Clausius and Mossotti's relation. A single permittivity is a mean over directions, and the single index and the reflectance follow from the mean electronic permittivity. The principal indices are listed lowest first, and the birefringence is their spread.", "Tensors have x along a and y in the plane of a and b, and a Born tensor is that of the atom at its site's listed position, with a row for each direction of the field.", "The listed frequencies are harmonic, at Γ and transverse, with each degenerate set given once. Stability away from Γ wasn't calculated.", "The remaining notes are on the crystal's structure and ground state.", "Nd is calculated as trivalent, with its 4f electrons held in the core, so their moment and levels are left out. Its PAW file is pslibrary's, regenerated with an added f projector that was set by agreement with VASP.", "The gap in r²SCAN is usually too narrow, but the 4f levels that are left out, above all Pr's and Tb's, can really lie inside a wide gap, and make the real one narrower still."], "structure": {"cell": {"a": 3.967, "c": 19.748}, "sites": [["Nd", "6c", 0, 0, 0.242], ["O", "6c", 0, 0, 0.1216], ["F", "6c", 0, 0, 0.3698]], "relaxed_in": "r²SCAN", "starting_structure": "a measured one from the Crystallography Open Database"}, "values": {"static_permittivity": 12.4, "electronic_permittivity": 3.37, "ionic_permittivity": 9.05, "refractive_index": 1.84, "principal_refractive_indices": [1.786, 1.86, 1.86], "birefringence": 0.074, "reflectance_below_the_gap": 0.087, "electronic_polarisability_Å3_per_formula_unit": 4.73, "static_permittivity_tensor": [[12.8, 0, 0], [0, 12.8, 0], [0, 0, 11.6]], "electronic_permittivity_tensor": [[3.46, 0, 0], [0, 3.46, 0], [0, 0, 3.19]], "born_charges_e": [{"site": "Nd", "mean": 3.85, "tensor": [[3.93, 0, 0], [0, 3.93, 0], [0, 0, 3.67]]}, {"site": "O", "mean": -2.34, "tensor": [[-2.54, 0, 0], [0, -2.54, 0], [0, 0, -1.93]]}, {"site": "F", "mean": -1.51, "tensor": [[-1.39, 0, 0], [0, -1.39, 0], [0, 0, -1.74]]}], "infrared_active_frequencies_cm-1": [216, 231, 388, 463], "permittivity_that_each_adds": [4.73, 2.64, 1.51, 0.17], "other_optical_frequencies_cm-1": [103, 192, 277, 320, 432, 437], "highest_polar_longitudinal_frequency_cm-1": 554}, "measured": ["Measured: highest zone-centre phonon 431.6 cm⁻¹ (powder, 1.7 K, Raman).", "Measured on NdOF (phase not stated): refractive index 1.82 (at 589 nm)."], "ground_state": {"method": "r²SCAN", "program": "our DFT code", "energy_above_hull_meV_per_atom": 0, "magnetic_order_without_4f_moments": "none"}, "notes_on_the_results": {"notes": ["Of the 9.05 that the ions add to the mean permittivity, 4.73 comes from the vibration at 216 cm⁻¹ (kinetic energy 80% F and 16% Nd), 2.64 from that at 231 cm⁻¹ (72% F, 17% Nd and 10% O) and 1.51 from that at 388 cm⁻¹ (87% O). The polar vibrations' mean frequency, weighted by what each adds and taken over inverse squares, is 237 cm⁻¹.", "The lowest optical vibration's kinetic energy is 96% Nd, and the highest one's 81% O and 17% F.", "The structure's symmetry forbids piezoelectricity."]}, "run_times": {"this_property": ["Our DFT code, r²SCAN DFPT Γ-point phonons, permittivity and Born charges with their ground state (6 atoms, 108 k-points): 82 s on 4 vCPUs (AMD EPYC)."]}}